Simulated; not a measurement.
{"material": "A free film of polar orthorhombic (Pca2₁) ZrO2 with (111) faces, 6 layers of cations thick, at its crystal's own lattice, with 1 × (OH⁻ added on the polarisation's positive face and H⁺ added on its negative one) in the cell, doped with 1 × (1 Ti for Zr) in the cell", "series": ["A free film of ZrO2, 6 layers of cations thick, with 4 in each, at its crystal's own lattice, doped with 1 × (1 Ti for Zr) in the cell. What changes is the phase and its face.", "A free film of a compound in the phase polar orthorhombic (Pca2₁) with (111) faces, 6 layers of cations thick, at its crystal's own lattice, with 1 × (OH⁻ added on the polarisation's positive face and H⁺ added on its negative one) in the cell, doped with 1 × (1 Ti for the host's cation) in the cell. What changes is the compound.", "A free film of polar orthorhombic (Pca2₁) ZrO2 with (111) faces, 6 layers of cations thick, at its crystal's own lattice, with 1 × (OH⁻ added on the polarisation's positive face and H⁺ added on its negative one) in the cell, doped with 1 × (a dopant's neutral group) in the cell. What changes is the dopant."], "method": "Plane-wave PAW DFT in VASP 6.6.1, with static nuclei and a 600 eV cutoff, on a neutral periodic film of Zr23TiO49H2 with 14 Å of vacuum and a dipole correction. It was cut from the crystal's r²SCAN+rVV10 structure (indexed on a cell of 5.273, 5.062 and 5.085 Å at 90.0°, 90.0° and 90.0°), with a face of 7.175 × 7.310 Å at 60.8°. Energies are on a 1×2 k-mesh that is shifted off Γ. Levels are on a 2×2 one with Γ, which can miss a band's edge, and so are HSE06's energies, as differences from r²SCAN+rVV10's. One-shot HSE06 is HSE06's energy and levels on r²SCAN+rVV10's orbitals, without self-consistency. There is no vibrational energy, substrate or electrode. The cell has 24 cation sites, 4 in each layer, so the dopants aren't dilute. At each depth the learned potential PET-MAD, with an electrostatic term of ours, searched their sites and surroundings, from the undoped film's r²SCAN+rVV10 structure. The dopants stay in the named layers of cations, or for an anion beside them, and anything that only balances their charge may lie about a layer further. The middle is only 2 layers under a face's, so it isn't the bulk. It is both central layers, which dopants may share, so the sign of the vacuum's step there can depend on which the search took. The faces' water and hydroxyls start as in the undoped film. Their protons may move, and their O may be replaced or taken, but they weren't otherwise searched again. A vacancy is the undoped film's site that ends empty, so one at an adsorbed water's or hydroxyl's place means that this has filled the vacancy in the lattice. r²SCAN+rVV10 relaxed the lowest few, with every atom free and steps from PET-MAD, and the other functionals' values are single points on the lowest that keeps the phase, or failing that the lowest. For the solution energy the undoped film takes up 1 cation of rutile TiO2 and gives off 1 cation of monoclinic ZrO2. By our own mark, a doped film keeps its phase if the bonds of the half of its cations that lie furthest from the dopants are, as vectors, within 0.16 Å of the undoped film's on average.", "known_errors": ["r²SCAN+rVV10's segregation energies, against 4 estimated from annealed surfaces (Y in ZrO2 and Al2O3, Ca in MgO and Mg in Al2O3): 143% off on average (our mark is 50%), and 3 are too large in size; 4 of 4 have the right sign. This missed our marks. Their trends across dopants, and the solution energies, are unchecked.", "The crystals' ionisation energies in HSE06, one-shot or self-consistent, against 9 from photoemission on oxides and GaN: 7% off on average (our mark is 10%), and 3 are too large in size; the changes between them are 71% off (mark 50%), and 24 of 27 go the right way. This missed our marks.", "A search with twice the effort, from another seed, found a lower form, by over 0.05 eV a cell, in 3 of 35 of the dopants' depths that keep their phase. The largest gain was 1.05 eV a cell, or 70% of their mean solution energy.", "With hydrogen on the faces, the levels depend on which of several nearly tied arrangements is lowest. In 33 of our first 94 watered films with several forms, those within 0.1 eV of each other differed by over 0.5 eV in the vacuum's step, and by up to 1.9 eV, or 30% of an ionisation energy.", "In PBEsol, Quantum ESPRESSO's energies for each area differ from VASP's by 1.1% on average, in 82 of our bare films.", "On average over the 319 of our bare ZrO2 films that had both, one-shot HSE06 differs from self-consistent HSE06 by 0.2% in the energy for each area, +0.05 eV (+0.6%) in the ionisation energy and +0.12 eV (+2.4%) in the gap.", "A dopant's own empty level may be further off. One-shot gaps are wider than self-consistent ones by 10% in TiO2, 32% in CeO2, and within 5% of them in our other compounds that had both.", "A doped film often has several nearly tied forms, and which is lowest can change the vacuum's step by 1 eV, or as much as its whole size."], "thickness_at_the_crystal's_density_nm": 1.78, "the_polarisation's_positive_face": "bottom", "segregation_energy_eV_per_Ti": {"about": "The film's energy with the dopants there, over that with them in its middle.", "in the top layer": {"r²SCAN+rVV10": -0.243, "r²SCAN": -0.237, "PBEsol": -0.228, "LDA": -0.219, "one-shot HSE06": -0.23, "methods_agree_on_the_sign": "yes"}, "in the bottom layer": {"r²SCAN+rVV10": -0.34, "r²SCAN": -0.324, "PBEsol": -0.325, "LDA": -0.355, "one-shot HSE06": -0.371, "methods_agree_on_the_sign": "yes"}}, "about_the_edges": "Against the vacuum beside each face. The film's own edges are its last filled and first empty levels, wherever in the film they lie.", "the_undoped_film's_own_edges_eV": {"r²SCAN+rVV10": {"top": {"ionisation_energy": 6.09, "electron_affinity": 2.02}, "bottom": {"ionisation_energy": 6.53, "electron_affinity": 2.46}, "gap": 4.08}, "one-shot HSE06": {"top": {"ionisation_energy": 6.86, "electron_affinity": 1.54}, "bottom": {"ionisation_energy": 7.3, "electron_affinity": 1.99}, "gap": 5.31}}, "about_the_sites": "Coordinations are Hoppe's effective ones, with their weighted bond lengths, and charges are Bader's.", "with_the_dopants": {"in the top layer": {"search": "PET-MAD relaxed 352 starts, of which 0 left the phase, and r²SCAN+rVV10 relaxed 3. Of PET-MAD's starts, 4 came from the forms that like dopants or hosts take. The others ended +0.17 and +0.20 eV from this one.", "r²SCAN+rVV10_change_in_the_bonds_far_from_them_A": 0.0, "that_change_in_each_layer_from_the_top_A": [0.11, 0.02, 0.01, 0.0, 0.0, 0.0], "solution_energy_eV_per_Ti": {"r²SCAN+rVV10": 0.194, "r²SCAN": 0.186, "PBEsol": 0.16, "LDA": 0.229, "one-shot HSE06": 0.25, "methods_agree_on_the_sign": "yes"}, "change_from_the_undoped_film_in_the_top's_vacuum_over_the_bottom's_eV": {"r²SCAN+rVV10": 0.12, "r²SCAN": 0.12, "PBEsol": 0.11, "LDA": 0.11}, "the_film's_own_edges_eV": {"r²SCAN+rVV10": {"top": {"ionisation_energy": 6.2, "electron_affinity": 3.01}, "bottom": {"ionisation_energy": 6.53, "electron_affinity": 3.33}, "gap": 3.2}, "one-shot HSE06": {"top": {"ionisation_energy": 6.97, "electron_affinity": 2.07}, "bottom": {"ionisation_energy": 7.29, "electron_affinity": 2.4}, "gap": 4.89}}, "r²SCAN+rVV10_sites": [{"what": "Ti", "depth_under_the_top_layer_A": 0.12, "coordination": 5.1, "bond_A": 1.97, "bader_charge_e": 2.31}]}, "in the middle": {"search": "PET-MAD relaxed 175 starts, of which 0 left the phase, and r²SCAN+rVV10 relaxed 2. Of PET-MAD's starts, 1 came from the forms that like dopants or hosts take. The others ended +0.04 eV from this one.", "r²SCAN+rVV10_change_in_the_bonds_far_from_them_A": 0.01, "that_change_in_each_layer_from_the_top_A": [0.01, 0.04, 0.09, 0.04, 0.02, 0.01], "solution_energy_eV_per_Ti": {"r²SCAN+rVV10": 0.437, "r²SCAN": 0.423, "PBEsol": 0.389, "LDA": 0.447, "one-shot HSE06": 0.48, "methods_agree_on_the_sign": "yes"}, "change_from_the_undoped_film_in_the_top's_vacuum_over_the_bottom's_eV": {"r²SCAN+rVV10": -0.01, "r²SCAN": 0.0, "PBEsol": 0.0, "LDA": 0.0}, "the_film's_own_edges_eV": {"r²SCAN+rVV10": {"top": {"ionisation_energy": 6.09, "electron_affinity": 2.99}, "bottom": {"ionisation_energy": 6.54, "electron_affinity": 3.44}, "gap": 3.1}, "one-shot HSE06": {"top": {"ionisation_energy": 6.85, "electron_affinity": 2.03}, "bottom": {"ionisation_energy": 7.3, "electron_affinity": 2.48}, "gap": 4.82}}, "r²SCAN+rVV10_sites": [{"what": "Ti", "depth_under_the_top_layer_A": 5.73, "coordination": 5.7, "bond_A": 2.007, "bader_charge_e": 2.35}]}, "in the bottom layer": {"search": "PET-MAD relaxed 352 starts, of which 0 left the phase, and r²SCAN+rVV10 relaxed 3. Of PET-MAD's starts, 4 came from the forms that like dopants or hosts take. The others ended +0.09 and +0.09 eV from this one.", "r²SCAN+rVV10_change_in_the_bonds_far_from_them_A": 0.0, "that_change_in_each_layer_from_the_top_A": [0.0, 0.0, 0.0, 0.01, 0.04, 0.16], "solution_energy_eV_per_Ti": {"r²SCAN+rVV10": 0.097, "r²SCAN": 0.099, "PBEsol": 0.063, "LDA": 0.093, "one-shot HSE06": 0.109, "methods_agree_on_the_sign": "yes"}, "change_from_the_undoped_film_in_the_top's_vacuum_over_the_bottom's_eV": {"r²SCAN+rVV10": -0.1, "r²SCAN": -0.1, "PBEsol": -0.1, "LDA": -0.11}, "the_film's_own_edges_eV": {"r²SCAN+rVV10": {"top": {"ionisation_energy": 6.13, "electron_affinity": 2.71}, "bottom": {"ionisation_energy": 6.67, "electron_affinity": 3.25}, "gap": 3.42}, "one-shot HSE06": {"top": {"ionisation_energy": 6.88, "electron_affinity": 1.72}, "bottom": {"ionisation_energy": 7.42, "electron_affinity": 2.27}, "gap": 5.15}}, "r²SCAN+rVV10_sites": [{"what": "Ti", "depth_under_the_top_layer_A": 14.64, "coordination": 4.5, "bond_A": 1.912, "bader_charge_e": 2.26}]}}, "r²SCAN+rVV10_structure_with_the_dopants_in_the_bottom_layer": {"cell_A": [[7.175, 0.0, 0.0], [3.572, 6.378, 0.0], [0.0, 0.0, 32.7]], "fractional_positions": {"H": "0.6361 0.6154 0.7863; 0.3447 0.8742 0.2137", "O": "0.5895 0.5701 0.7628; 0.0801 0.2745 0.7509; 0.6502 0.1725 0.7438; 0.1343 0.6475 0.7433; 0.4862 0.9483 0.7299; 0.0112 0.9960 0.7053; 0.4737 0.4974 0.6952; 0.8524 0.5805 0.6941; 0.2751 0.2629 0.6699; 0.7414 0.9580 0.6600; 0.3286 0.8568 0.6565; 0.8157 0.3042 0.6533; 0.1448 0.6488 0.6371; 0.6715 0.6726 0.6148; 0.1363 0.1753 0.6052; 0.5202 0.2617 0.6027; 0.9279 0.9467 0.5784; 0.3938 0.6515 0.5703; 0.9898 0.5394 0.5664; 0.4763 0.9895 0.5623; 0.8041 0.3325 0.5467; 0.3330 0.3557 0.5241; 0.7953 0.8547 0.5138; 0.1745 0.9501 0.5121; 0.5852 0.6280 0.4882; 0.0510 0.3398 0.4798; 0.6525 0.2209 0.4757; 0.1366 0.6731 0.4715; 0.4634 0.0174 0.4567; 0.9934 0.0413 0.4334; 0.4565 0.5353 0.4233; 0.8247 0.6374 0.4208; 0.2391 0.3112 0.3979; 0.7076 0.0285 0.3898; 0.3176 0.9037 0.3863; 0.7976 0.3570 0.3799; 0.1155 0.7030 0.3703; 0.6528 0.7278 0.3404; 0.1138 0.2237 0.3317; 0.4769 0.3260 0.3308; 0.8835 0.0016 0.3094; 0.3200 0.7503 0.3070; 0.9838 0.5788 0.2931; 0.4465 0.0483 0.2906; 0.7167 0.4290 0.2737; 0.3116 0.3934 0.2490; 0.0847 0.0978 0.2483; 0.7828 0.9026 0.2424; 0.4058 0.7441 0.2288", "Zr": "0.3211 0.3110 0.7282; 0.3272 0.7845 0.7212; 0.8154 0.3270 0.7208; 0.8145 0.8570 0.7195; 0.0058 0.9882 0.6357; 0.9901 0.4781 0.6347; 0.4862 0.5245 0.6309; 0.4728 0.0167 0.6271; 0.6661 0.6676 0.5457; 0.6551 0.1569 0.5422; 0.1432 0.2125 0.5401; 0.1335 0.6992 0.5370; 0.3264 0.3509 0.4552; 0.3157 0.8403 0.4522; 0.8062 0.8938 0.4493; 0.7940 0.3826 0.4457; 0.9914 0.0311 0.3644; 0.9730 0.5274 0.3607; 0.4626 0.5797 0.3594; 0.4533 0.0687 0.3568; 0.6413 0.7302 0.2739; 0.6245 0.2107 0.2714; 0.1133 0.7785 0.2645", "Ti": "0.1521 0.2679 0.2747"}}, "run_times": ["a crystal's r²SCAN+rVV10 relaxation in VASP, with steps from PET-MAD, 2 runs (12 atoms): 274 to 1,361 s each on 16 vCPUs (AMD EPYC).", "a search of the faces with the learned potential PET-MAD, 4 runs (72 to 75 atoms): 209 to 513 s each on 16 vCPUs (AMD EPYC, Intel Xeon).", "a film's r²SCAN+rVV10 relaxation in VASP, with steps from PET-MAD, 11 runs (75 atoms): 1,029 to 2,130 s each on 16 vCPUs (AMD EPYC).", "a search of the dopants' sites with the learned potential PET-MAD, 10 runs (75 atoms): 105 to 206 s each on 32 vCPUs (AMD EPYC, Intel Xeon).", "a search of the dopants' sites with the learned potential PET-MAD, 3 runs (75 atoms): 36 to 107 s each on 8 vCPUs (AMD EPYC).", "a film's single points in VASP, in r²SCAN+rVV10, r²SCAN, PBEsol and the LDA, with Bader's charges by critic2, 4 runs (75 atoms): 1,468 to 2,584 s each on 16 vCPUs (AMD EPYC, Intel Xeon).", "a film's one-shot HSE06 single point in VASP, after one in r²SCAN+rVV10, 4 runs (75 atoms): 1,420 to 2,827 s each on 32 vCPUs (AMD EPYC, Intel Xeon).", "a crystal's single points in VASP, in r²SCAN+rVV10, r²SCAN, PBEsol and the LDA, with Bader's charges by critic2, 2 runs (6 to 12 atoms): 170 to 209 s each on 8 vCPUs (AMD EPYC, Intel Xeon).", "a crystal's one-shot HSE06 single point in VASP, after one in r²SCAN+rVV10, 3 runs (6 to 12 atoms): 197 to 297 s each on 8 vCPUs (AMD EPYC).", "a crystal's r²SCAN+rVV10 relaxation in VASP, with steps from PET-MAD (6 atoms): 218 s on 8 vCPUs (AMD EPYC).", "a crystal's single points in VASP, in r²SCAN+rVV10, r²SCAN, PBEsol and the LDA, with Bader's charges by critic2 (12 atoms): 179 s on 16 vCPUs (AMD EPYC)."]}